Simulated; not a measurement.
{"formula": "Mg2PN3", "space_group": "Cmc2_1", "property": "point defect", "of": {"defect": "Mg vacancy"}, "method": {"name": "r²SCAN supercell at one k-point, searched from several starting structures in PBEsol, corrected for its size, and set against HSE06's band edges", "program": "VASP 6.6.1, with our DFT code for the band edges and the permittivity, and pydefect 0.10.1 for the correction", "known_error": "This sort of defect wasn't checked systematically, but donors' levels deeper than 0.1 eV were 0.4 eV from measured ones on average, and anion vacancies' 0.6 eV, and localised holes were up to 0.8 eV too deep; formation energies were 0.5 eV off for Schottky and Frenkel pairs, nearly all in halides, and a like calculation of neutral oxygen vacancies was 0.8 eV off."}, "notes": ["Charges from +2 to −2 were calculated, in a supercell of 72 atoms whose images lie 9.7 Å apart. There, at one mean-value k-point, away from Γ, VASP relaxed 37 defect structures with PBEsol, and then, with r²SCAN, the best at each charge that the defect held. A relaxation stops, often at its first step in the second functional, once it is predicted to gain under 4 meV more in the first or 8 meV in the second, and that gain is counted. One that runs out of steps may have up to 50 meV left. The size correction (after Kumagai and Oba) uses a static permittivity of 7.4 to 12.8 by axis.", "At a charge of 0 or above, the vacancy's holes can bond the anions around it in many ways. So further starting structures brought those anions together, or moved one towards the empty site. The most promising new structures, if any, were also relaxed in r²SCAN, and count where it finds them clearly lower. A still lower one isn't ruled out.", "The remaining notes are on the crystal's structure and ground state.", "The gap in r²SCAN is typically 20 to 30% too narrow, by our tests."], "caution": "Some of these results are doubtful; see the notes after them.", "values": {"host_band_gap_eV": 5.06, "stable_charges": [0, -1, -2], "further_charges_may_be_stable": true, "transition_levels": [{"charges": "0/-1", "above_valence_band_eV": null, "below_conduction_band_eV": null}, {"charges": "-1/-2", "above_valence_band_eV": 1.61, "below_conduction_band_eV": 3.45, "kind": "hole localised at the defect"}], "formation_energy_with_fermi_level_at_valence_band_top_eV": {"0": null, "-1": 4.96, "-2": 6.58}, "formation_energy_with_fermi_level_in_mid_gap_eV": 1.52, "growth_for_these_energies": {"favours_the_defect": "most", "chemical_potentials_from_elements_at_0_K_eV": {"Mg": -1.81}, "in_equilibrium_with": ["N₂ gas at 1000 K and 1 bar", "solid MgP₄ from the Materials Project"]}, "opposite_growth": {"chemical_potentials_from_elements_at_0_K_eV": {"Mg": -0.58}, "in_equilibrium_with": ["solid Mg₃N₂ from the Materials Project", "solid Mg₃PN (structure by analogy)"], "adds_to_formation_energy_eV": 1.23}, "unpaired_electrons": {"-1": 1, "-2": 0}, "capture_of_a_carrier": {"charge_before": -1, "captures": "electron", "zero_phonon_line_eV": 3.45, "relaxation_energy_eV": 0.96, "mean_phonon_energy_meV": 81, "huang_rhys_factor": 11.9, "classical_barrier_to_nonradiative_capture_eV": 1.6, "emission_peak_if_radiative_eV": 2.48, "emission_width_at_300_K_eV": 0.69}}, "structure": {"cell": {"a": 9.723, "b": 5.653, "c": 4.708}, "sites": [["Mg", "8b", 0.1633, 0.1662, 0], ["P", "4a", 0, 0.338, 0.478], ["N", "4a", 0, 0.3901, 0.1236], ["N", "8b", 0.1405, 0.1968, 0.5498]], "relaxed_in": "r²SCAN", "starting_structure": "a calculated one from the Materials Project"}, "ground_state": {"method": "r²SCAN", "program": "our DFT code", "energy_above_hull_meV_per_atom": 0, "magnetic_order": "none"}, "notes_on_the_results": {"notes": ["Aligned by the mean electrostatic potential, HSE06's valence-band top lies 0.64 eV below r²SCAN's, and its conduction-band bottom 0.12 eV above r²SCAN's, whose gap is 4.30 eV with the supercell's settings. Unless it is said below, a deep level stays put while those edges move, so its depth changes by that edge's shift.", "The level (0/−1) isn't given: a further hole may well be held like the one before it, but this method can't show how deeply. At the level (−1/−2) the hole is localised on a single N (one with 3 Mg and 1 P neighbours). Its energy is taken from the orbital that it empties, in the distorted cell with that orbital filled, since r²SCAN would spread it out, and moves with the valence-band top from r²SCAN to HSE06. It isn't known whether the defect can turn positive.", "At a charge of −2, its 4 nearest N (at first 2.07 to 2.14 Å away) move about 0.15 Å outwards. At a charge of −1 the defect has the localised hole. 62% of its orbital is on one N, with 20% on another N nearby. The first N's bond to P, of 1.58 Å, lengthens by 0.03 Å, and its 3 bonds to Mg, of 2.01 to 2.40 Å, lengthen by between 0.04 and 0.34 Å.", "At a charge of −1 the defect can capture an electron from the conduction-band bottom, which frees 3.45 eV. The atoms then move, by 1.7 amu^½ Å in mass-weighted distance, and give 0.96 eV to phonons, so the emission peaks at 2.48 eV. Of that relaxation, 0.33 eV is the correction for the cell's size, mostly for the ions' polarisation beyond it. The motion and its forces are only those within the cell. By the forces that set off that motion, the phonons' mean energy is 81 meV, and so the Huang–Rhys factor is 12. That makes the band 0.66 eV wide at half its height in the cold, and 0.69 eV at 300 K. The two states' parabolas cross 1.6 eV up, which is the classical barrier to capture without light. Any error in HSE06's gap passes into these energies. Stiff modes rule the phonons' mean energy, so the Huang–Rhys factor is a lower bound. In our tests in GaN, this method's emission peaks were 0.15 to 0.9 eV too low.", "These further numbers aren't settled. A state at a charge of 0 isn't counted, since this method can't put a further, loosely held hole on the same footing as the trapped first one. If it is counted, then by r²SCAN's own states, at +2, +1, 0, −1 and −2, without the trapped one, (0/−2) lies 0.75 eV above the valence-band top, and the metastable (0/−1) lies 0.90 eV above the valence-band top. A carrier in a wide orbital is counted from its band edge there, and moves with it from r²SCAN to HSE06. The energy of so spread a hole depends on the cell. At its one k-point, the perfect crystal's highest filled level lies 0.28 eV below the valence-band top.", "These numbers aren't settled, and are only for information. With the Fermi level at the valence-band top, the formation energy came out at 4.72 eV or less at a charge of 0. A bound isn't a run's energy, but that of the next charge with a weakly bound carrier added.", "With the Fermi level at the valence-band top, the formation energy is 5.54 eV at a charge of +2. By these runs that charge is never stable, and in a larger cell the defect may not keep it.", "N₂ is taken as no richer than at 1000 K and 1 bar, and all else is at 0 K. With the Fermi level less than 1.77 eV below the conduction-band bottom its energy is below zero, so it would form until it had pushed the Fermi level back.", "HSE06 often makes so wide a gap too narrow, by a few tenths of an eV or, in the widest, by over 2 eV, so levels may lie further from one edge or both than is given, and one just inside the true gap may be missed. The edges' error also passes into the formation energies of charged states, and of those with a shallow or localised carrier."]}, "run_times": {"this_property": ["Our DFT code, r²SCAN single point (12 atoms, 72 k-points): 4 s on 4 vCPUs (AMD EPYC).", "Our DFT code, HSE06 single point with band energies (12 atoms, 48 k-points, bands at 5 k-points): 20 s on 16 vCPUs (AMD EPYC).", "Our DFT code, r²SCAN single point with band energies (12 atoms, 126 k-points, bands at 4 k-points): 8 s on 4 vCPUs (AMD EPYC).", "Our DFT code, r²SCAN DFPT Γ-point phonons, permittivity and Born charges with their ground state (12 atoms, 72 k-points, further k-points of its own for the field's response): 19 s on 16 vCPUs (Intel Xeon).", "pydefect, finite-size charge corrections, 40 runs: 2 to 4 s each on 4 vCPUs (AMD EPYC), summing to 94 s.", "Its runs, timed or not, include those on the perfect crystal, and any on an element, but not those behind its hull of competing phases."]}}